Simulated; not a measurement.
{"material": "amorphous Si₉₀Li₅Ti₅ oxide", "family": "silicate glasses and oxynitrides", "design": {"base": "Si", "second": "Ti", "second_percent": 5, "third": "Li", "third_percent": 5, "fourth": null, "fourth_percent": 0, "nitrogen": 0}, "nominal_atomic_percent": {"Li": 1.71, "O": 65.81, "Si": 30.77, "Ti": 1.71}, "method": "One cell of this glass, which learned potentials quenched from the melt and DFT then relaxed. One cell's values scatter about the glass's. Springs kept the hot anions from pairing. So fast a quench leaves more disorder than a real glass has, and the composition may really crystallise or unmix. VASP then calculated the cells in r²SCAN+rVV10 at one k-point, without spin. A cell counts as relaxed if no force is over 0.15 eV/Å. A learned potential proposes how the ions follow a strain or a field, and directions in which it slides are pinned. That can leave one cell's modulus a fifth too high. The moduli are Voigt's averages, an upper bound. Neighbours are counted within 1.32 times the cation's usual distance to its three nearest anions, and their means are over the cations. The mean bond length averages each kind of bond's median. The formation energy is from the elements' crystals and molecules, whose runs had their own cutoff and k-meshes, with no correction. The electrons' responses are plain r²SCAN's. The spectrum is of independent electrons on a finer mesh, with the empty bands raised by HSE06's shift. Tauc's line is fitted where α is 30,000 to 100,000 per cm, and no gap is given where it ends well below the cells' lowest transitions. The index is at 633 nm, from ε∞ in a finite field, with that spectrum's dispersion.", "check_against_measurements": {"summary": "Against measurements on dense films and bulk glasses of oxides and oxynitrides, this method's mean error, and its root-mean-square error in a change, were: density 1% low and 5% (45 cases); Young's modulus 18% low and 21% (29 cases); index 1% high and 3% (34 cases); dielectric constant κ 3% low and 37% (76 cases); Tauc gap 13% low and 23% (31 cases, and 1 with no value). Over amorphous materials of all sorts, they were 1% high and 2% for 50 bond lengths, and 1% high and 13% for 53 coordination numbers. No formation energy or thermal conductivity was compared.", "properties": {"density": {"bar": "met", "least_change_taken_as_resolved": "12%"}, "Young's modulus": {"bar": "missed, with an error in a change of 21% (23% among films), against a bar of 11% and 64% for predicting no change", "least_change_taken_as_resolved": "26%"}, "refractive index": {"bar": "missed, with an error in a change of 4.1% among films, against a bar of 3.5% and 19% for predicting no change", "least_change_taken_as_resolved": "7%"}, "dielectric constant κ": {"bar": "missed, with an error in a change of 37% (45% among films), against a bar of 15% and 90% for predicting no change", "least_change_taken_as_resolved": "57%"}, "Tauc gap": {"bar": "missed, with an error in a change of 23%, against a bar of 9% and 39% for predicting no change", "least_change_taken_as_resolved": "26%"}, "mean bond length": {"bar": "missed, with an error in a change of 2.7% among films, against a bar of 2% and 22% for predicting no change", "least_change_taken_as_resolved": "4%"}, "mean coordination number": {"bar": "missed, with an error in a change of 13% (15% among films), against a bar of 10% and 69% for predicting no change", "least_change_taken_as_resolved": "17%"}}}, "atoms_in_the_cell": {"Li": 2, "O": 67, "Si": 31, "Ti": 2}, "density_g_per_cm3": 2.386, "youngs_modulus_gpa": 77.222, "mean_coordination": 4.143, "mean_bond_length_angstrom": 1.683, "formation_energy_ev_per_atom": -2.986, "static_dielectric_constant": 4.458, "refractive_index": 1.518, "tauc_gap_ev": 4.777, "bulk_modulus_gpa": 44.302, "shear_modulus_gpa": 31.923, "electronic_dielectric_constant": 2.274, "hse06_gap_between_levels_at_gamma_ev": 5.128, "failures": [], "structure_from_the_learned_potential": {"cubic_cell_side_angstrom": 11.228, "positions_angstrom": {"Li": [[10.164, 5.808, 1.2], [4.417, 3.484, 8.172]], "O": [[2.958, 4.365, 6.298], [9.569, 2.986, 4.568], [5.023, 0.631, 11.188], [6.383, 1.937, 9.305], [5.019, 0.842, 5.127], [9.501, 10.187, 1.238], [5.487, 10.629, 8.932], [8.041, 3.308, 7.798], [2.681, 0.825, 3.869], [5.916, 2.94, 6.359], [0.873, 2.707, 3.956], [0.924, 9.431, 7.145], [8.978, 2.338, 10.108], [1.941, 2.943, 8.204], [8.361, 6.006, 1.809], [9.984, 10.907, 6.603], [7.114, 10.339, 0.093], [4.645, 9.267, 0.19], [7.715, 9.728, 6.736], [3.888, 1.55, 8.973], [7.498, 8.492, 1.785], [5.139, 9.488, 6.632], [9.841, 9.029, 8.432], [8.37, 0.619, 8.375], [6.569, 4.112, 0.376], [3.51, 3.254, 3.939], [9.052, 4.638, 0.161], [3.23, 9.407, 8.359], [11.103, 5.141, 4.121], [8.606, 3.237, 2.105], [6.692, 7.433, 6.375], [0.268, 0.596, 1.408], [8.013, 7.048, 8.647], [7.483, 4.765, 5.448], [1.609, 0.301, 8.485], [6.43, 9.304, 4.374], [4.412, 4.46, 9.688], [2.157, 2.364, 1.779], [0.309, 3.7, 6.269], [6.622, 4.569, 2.819], [2.843, 11.061, 6.277], [2.517, 5.634, 4.045], [9.471, 7.758, 3.22], [4.786, 8.08, 2.503], [8.869, 8.345, 10.759], [9.255, 0.919, 2.978], [10.197, 8.402, 5.859], [3.3, 4.874, 1.026], [6.278, 5.291, 7.74], [0.949, 7.605, 3.88], [10.771, 4.155, 9.468], [5.278, 6.693, 0.24], [1.196, 5.474, 7.982], [5.002, 5.289, 4.81], [10.945, 10.249, 3.447], [5.486, 7.871, 8.641], [5.554, 10.611, 2.259], [3.904, 9.843, 4.183], [2.806, 7.448, 0.827], [10.522, 6.766, 9.426], [1.343, 5.752, 10.606], [0.936, 5.877, 1.882], [7.579, 0.914, 5.977], [1.737, 1.696, 10.594], [7.036, 6.842, 3.898], [11.035, 2.978, 0.537], [7.065, 2.169, 3.951]], "Si": [[3.629, 0.029, 4.892], [1.074, 6.053, 3.504], [2.158, 5.953, 0.755], [4.391, 7.828, 0.924], [10.3, 11.149, 2.261], [6.591, 6.893, 7.903], [8.415, 11.172, 6.924], [5.19, 9.417, 3.31], [8.272, 9.355, 0.638], [2.323, 2.303, 3.373], [6.989, 4.114, 6.846], [5.22, 0.861, 9.601], [8.6, 2.33, 3.413], [4.838, 9.317, 8.219], [6.526, 5.327, 4.209], [6.518, 8.982, 5.949], [9.287, 7.787, 9.306], [2.259, 1.639, 9.094], [9.921, 3.509, 10.7], [2.173, 10.343, 7.552], [10.549, 9.435, 7.043], [1.582, 4.128, 7.167], [0.981, 1.902, 0.772], [6.348, 1.714, 5.322], [0.348, 5.552, 9.364], [3.537, 4.638, 4.776], [8.016, 7.273, 2.711], [7.95, 2.088, 8.903], [7.73, 4.477, 1.451], [5.587, 10.506, 0.644], [11.033, 3.627, 4.733]], "Ti": [[4.916, 4.865, 0.013], [10.715, 8.6, 4.138]]}}, "structure_relaxed_by_dft": {"cubic_cell_side_angstrom": 11.261, "positions_angstrom": {"Li": [[10.292, 4.879, 1.795], [4.4, 3.538, 8.114]], "O": [[3.009, 4.29, 6.402], [9.57, 2.926, 4.69], [5.034, 0.622, 11.2], [6.429, 1.953, 9.319], [5.042, 0.879, 5.133], [9.434, 10.198, 1.289], [5.509, 10.721, 8.91], [8.071, 3.339, 7.779], [2.703, 0.814, 3.88], [5.929, 2.976, 6.386], [0.82, 2.614, 4.044], [0.975, 9.521, 7.156], [9.019, 2.395, 10.096], [1.866, 2.928, 8.26], [8.488, 5.953, 1.997], [10.056, 10.998, 6.58], [7.1, 10.333, 0.064], [4.631, 9.266, 0.186], [7.801, 9.802, 6.686], [3.901, 1.629, 9.045], [7.475, 8.395, 1.672], [5.228, 9.557, 6.615], [9.899, 9.135, 8.421], [8.427, 0.662, 8.356], [6.633, 4.083, 0.378], [3.417, 3.284, 3.961], [9.041, 4.662, 0.208], [3.305, 9.419, 8.338], [11.052, 5.038, 4.004], [8.717, 3.355, 2.237], [6.79, 7.496, 6.346], [0.117, 0.664, 1.355], [8.135, 7.096, 8.608], [7.467, 4.781, 5.4], [1.692, 0.282, 8.569], [6.484, 9.353, 4.339], [4.524, 4.497, 9.658], [2.058, 2.374, 1.824], [0.319, 3.794, 6.286], [6.571, 4.56, 2.784], [2.907, 11.146, 6.324], [2.396, 5.651, 4.276], [9.271, 7.953, 3.413], [4.78, 8.114, 2.515], [8.917, 8.429, 10.722], [9.208, 0.933, 2.986], [10.323, 8.468, 5.875], [3.38, 4.803, 0.956], [6.362, 5.365, 7.722], [0.795, 7.558, 3.722], [10.751, 4.269, 9.479], [5.316, 6.692, 0.268], [1.245, 5.499, 8.027], [4.962, 5.26, 4.816], [10.965, 10.32, 3.431], [5.607, 7.95, 8.628], [5.56, 10.631, 2.239], [3.946, 9.885, 4.217], [2.832, 7.383, 0.874], [10.652, 6.89, 9.402], [1.388, 5.732, 10.636], [1.055, 5.665, 1.913], [7.614, 0.96, 5.97], [1.694, 1.735, 10.649], [6.892, 6.855, 3.837], [11.045, 3.1, 0.533], [7.058, 2.224, 3.962]], "Si": [[3.665, 0.044, 4.916], [1.036, 5.996, 3.505], [2.213, 5.876, 0.749], [4.406, 7.826, 0.939], [10.249, 11.192, 2.261], [6.702, 6.963, 7.88], [8.479, 11.251, 6.901], [5.21, 9.451, 3.31], [8.261, 9.343, 0.605], [2.27, 2.279, 3.413], [7.017, 4.159, 6.834], [5.244, 0.902, 9.62], [8.611, 2.348, 3.481], [4.918, 9.376, 8.2], [6.471, 5.326, 4.178], [6.599, 9.043, 5.918], [9.382, 7.87, 9.291], [2.266, 1.657, 9.164], [9.915, 3.598, 10.696], [2.242, 10.391, 7.586], [10.633, 9.531, 7.043], [1.588, 4.138, 7.23], [0.906, 1.95, 0.775], [6.363, 1.752, 5.341], [0.376, 5.625, 9.401], [3.492, 4.627, 4.855], [7.981, 7.278, 2.729], [7.988, 2.124, 8.893], [7.757, 4.508, 1.486], [5.579, 10.516, 0.621], [11.034, 3.586, 4.783]], "Ti": [[5.002, 4.864, 11.237], [10.701, 8.666, 4.125]]}}, "run_times": ["melt and quench on the learned potential PET-MAD-S 1.6 (with VASP's single points, to correct its pressure), 6 runs (99 to 102 atoms): 5,130 to 7,231 s each on 4 vCPUs (AMD EPYC).", "r²SCAN+rVV10 relaxation in VASP, 6 runs (99 to 102 atoms): 412 to 1,888 s each on 16 vCPUs (AMD EPYC).", "r²SCAN response to a field in VASP, 4 runs (99 to 102 atoms): 624 to 1,964 s each on 16 vCPUs (AMD EPYC, Intel Xeon).", "r²SCAN response to a field in VASP (again, by damped steps, as the Born charges had missed their sum rule), 3 runs (99 to 102 atoms): 1,707 to 4,726 s each on 16 vCPUs (AMD EPYC).", "r²SCAN+rVV10 force constants in VASP, 4 runs (99 to 102 atoms): 516 to 1,578 s each on 16 vCPUs (AMD EPYC).", "r²SCAN+rVV10 elastic constants in VASP, 6 runs (99 to 102 atoms): 992 to 1,602 s each on 16 vCPUs (AMD EPYC).", "HSE06 levels in VASP, 4 runs (99 to 102 atoms): 181 to 258 s each on 16 vCPUs (AMD EPYC).", "r²SCAN optical spectrum in VASP, 4 runs (99 to 102 atoms): 594 to 1,040 s each on 16 vCPUs (AMD EPYC)."]}